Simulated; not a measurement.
{"formula": "BaMgAgZn2", "space_group": "Imm2", "property": "Bader charges", "method": {"name": "r²SCAN, with Bader's analysis of the density", "program": "our DFT code", "known_error": "In our tests on over 100 crystals, our DFT code's and VASP's mean charges of an element differed by 0.01 e in the median, and by about 0.3 e at most, in perchlorates, where our DFT code's match a calculation with all the electrons."}, "notes": ["Sites are numbered by element in the order of the structure's list, and are given only where an element's atoms differ by 0.05 e or more.", "A Bader charge is not an oxidation state: in a salt it's usually smaller, and in an alloy it also counts how the atoms share the space.", "Our own script averages the atoms' charges, and gives any maximum of the density on a bond between two like atoms of a non-metal or metalloid to those atoms.", "Electrons between the atoms, as in an electride, count as an atom's unless the density has a maximum there."], "values": {"mean_charges_e": {"Ba": 1.2, "Mg": 1.33, "Ag": -1.17, "Zn": -0.68}, "charges_of_unlike_sites_e": {"Zn1": -0.95, "Zn2": -0.41}, "mean_basin_volumes_Å3": {"Ba": 28.1, "Mg": 9.3, "Ag": 31.8, "Zn": 25.9}}, "structure": {"cell": {"a": 4.414, "b": 4.481, "c": 12.234}, "sites": [["Ba", "2a", 0, 0, 0], ["Mg", "2b", 0, 0.5, 0.2521], ["Ag", "2a", 0, 0, 0.6162], ["Zn", "2a", 0, 0, 0.3821], ["Zn", "2b", 0, 0.5, 0.7561]], "relaxed_in": "r²SCAN", "starting_structure": "a calculated one from the Alexandria database"}, "ground_state": {"method": "r²SCAN", "program": "our DFT code", "energy_above_hull_meV_per_atom": 67, "magnetic_order": "none"}, "run_times": {"this_property": ["Our DFT code, r²SCAN single point with Bader charges (5 atoms, 768 k-points): 25 s on 4 vCPUs (AMD EPYC)."]}}